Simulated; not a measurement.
{"formula": "AgInTeSe", "space_group": "Cc", "property": "self-trapping of a carrier as a small polaron", "of": {"carrier": "electron"}, "method": {"name": "r²SCAN+rVV10 supercell at one k-point, searched from several distortions in PBEsol, with the carrier's self-interaction avoided by taking its energy from an orbital of the distorted, neutral cell and its forces from a run with a twentieth of it", "program": "VASP 6.6.1, with our DFT code for the permittivities", "known_error": "In 34 cases in oxides and halides, of which only three were free holes, it agreed with measurement on whether a carrier traps itself."}, "notes": ["A starting distortion around a single atom was calculated for In, and for no other element.", "The values leave out spin–orbit coupling.", "The remaining notes are on the crystal's structure and ground state.", "r²SCAN+rVV10 puts Cu's and Ag's filled d levels too high, so such a compound's gap is typically 0.6 to 1.1 eV too narrow, and can close.", "With spin–orbit coupling a gap in r²SCAN+rVV10 is usually too narrow, so it needn't be nearer the real one than the gap without."], "values": {"trapping_energy_eV": 0.0}, "structure": {"cell": {"a": 8.888, "b": 8.899, "c": 7.527, "beta": 125.23}, "sites": [["Ag", "4a", 0, 0.1396, 0], ["In", "4a", 0.0198, 0.383, 0.4984], ["Te", "4a", 0.135, 0.1214, 0.7482], ["Se", "4a", 0.1362, 0.3796, 0.2495]], "relaxed_in": "r²SCAN+rVV10", "starting_structure": "a calculated one from the Open Quantum Materials Database"}, "ground_state": {"method": "r²SCAN+rVV10", "program": "our DFT code", "energy_above_hull_meV_per_atom": 7, "magnetic_order": "none"}, "notes_on_the_results": {"notes": ["The supercell has 48 atoms, and its images lie 11.7 Å apart. In that cell, at one mean-value k-point, away from Γ, VASP relaxed one starting distortion with PBEsol, in which it never bound the electron, and then that one with r²SCAN+rVV10. In r²SCAN+rVV10, at that k-point, the undistorted cell's lowest empty orbital is 31% on Te, 28% on In, 25% on Se and 16% on Ag, counting only what lies within spheres about the atoms, which would miss much of it if it is s-like.", "No self-trapped electron was found. From the likeliest starting structure it spread too far to count as localised in both functionals, even when the forces that it exerts on the atoms were artificially increased. So the trapping energy is given as 0. A large polaron, wider than the cell, isn't ruled out."]}, "run_times": {"this_property": ["Our DFT code, r²SCAN single point, 2 runs (8 atoms): 12 s (36 k-points) and 30 s (180 k-points) on 4 vCPUs (AMD EPYC).", "Our DFT code, r²SCAN single point with band energies (8 atoms, 100 k-points, bands at 146 k-points): 18 s on 16 vCPUs (AMD EPYC).", "Our DFT code, r²SCAN single point with band energies (8 atoms, 100 k-points, bands at 5 k-points): 19 s on 4 vCPUs (AMD EPYC).", "Our DFT code, r²SCAN DFPT permittivity and Born charges with their ground state (8 atoms, 32 k-points): 2.3 min on 16 vCPUs (AMD EPYC).", "Our DFT code, r²SCAN DFPT Γ-point phonons with their ground state (8 atoms, 32 k-points): 12 min on 16 vCPUs (AMD EPYC).", "pydefect, finite-size charge corrections, 2 runs: 2 s each on 4 vCPUs (AMD EPYC)."]}}